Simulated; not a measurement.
{"formula": "In3GaAs4", "space_group": "P-43m", "property": "surface energy and band edges", "of": {"face": "(2 1 0)", "terminations": ["As, with 2 In at 0.58 Å beneath it as cut", "As, with InGa at 0.64 Å beneath it as cut"]}, "method": {"name": "r²SCAN+rVV10 on a slab, with HSE06 for the band edges that are marked so", "program": "dft", "known_error": "In our tests on ten faces, ionisation energies were on average 0.4 eV off in HSE06 and 0.8 in r²SCAN, and up to 1.1 and 1.7 too low (MgO), and seven faces' affinities 0.3 and 0.4 eV off on average, and up to 0.9 and 1.2; the surface energy is untested."}, "notes": ["The cut parts a slightly buckled plane of atoms, and a face that ends in the whole plane can have very different values.", "The cut breaks 8.8 In–As (2.62 Å) and 1.3 Ga–As (2.48 Å) bonds per nm², for the two new faces together.", "The slab's two sides differ, so its energy and stress are their means, and any pair of numbers is in the order of the terminations.", "The slab is bare and stoichiometric. A learned potential (PET-OMat) chose its cut and starting positions, from which r²SCAN+rVV10 relaxed it, with its middle held. A reconstruction may have been missed."], "caution": "Some of these results are doubtful; see the notes after them.", "values": {"mean_surface_energy_J_per_m2": 0.91, "ionisation_energy_eV": [4.83, 4.89], "electron_affinity_eV": [4.57, 4.62], "ionisation_energy_hse06_eV": [4.94, 5.0], "electron_affinity_hse06_eV": [4.36, 4.42], "mean_tensile_surface_stress_averaged_over_directions_N_per_m": 1.7, "outer_atoms_move_out_from_slab_middle_A": [{"As": -0.22}, {"As": -0.26}]}, "structure": {"cell": {"a": 5.973}, "sites": [["In", "3c", 0, 0.5, 0.5], ["Ga", "1a", 0, 0, 0], ["As", "4e", 0.2395, 0.2395, 0.2395]], "relaxed_in": "r²SCAN+rVV10", "starting_structure": "an ordered model of a disordered alloy, made by putting other elements into a structure from the Materials Project or the Crystallography Open Database and relaxing it with the learned potential PET-OMat", "slab": {"atoms": 48, "thickness_A": 16.0, "surface_cell": {"a": 5.97, "b": 13.36, "gamma": 90.0}}}, "ground_state": {"method": "r²SCAN+rVV10", "program": "dft", "energy_above_hull_meV_per_atom": 15, "magnetic_order": "none"}, "notes_on_the_results": {"notes": ["Relaxing forms new As–As bonds of 2.57 Å.", "It moves In atoms by up to 1.4 Å, so the values are of a face that has rearranged, and may no longer end as it was cut.", "Another cut of this face gives 0.96 J/m², as the mean of its two sides.", "Another cut of this face gives 1.01 J/m².", "The remaining notes are on the crystal's structure and ground state.", "In r²SCAN+rVV10, a gap as narrow as this crystal's is often half the real one, or less."]}, "run_times": {"this_property": ["The learned potential PET-OMat, first guess at the structure, which DFT may not use (8 atoms): 10 s on 4 vCPUs (AMD EPYC).", "The learned potential PET-OMat, screening and relaxations of candidate slabs, 4 runs (at most 128 atoms): from 49 s (1 face) to 4.0 min (9 faces) on 16 vCPUs, summing to 7.5 min.", "r²SCAN+rVV10 single point, 20 runs: from 13 s (24 atoms, 25 k-points, cell with vacuum) to 8.3 min (96 atoms, 25 k-points, cell with vacuum) on 16 vCPUs (AMD EPYC), summing to 37 min.", "r²SCAN+rVV10 single point, 10 runs: from 7 s (8 atoms, 150 k-points) to 2.9 min (32 atoms, 15 k-points, cell with vacuum) on 4 vCPUs, summing to 10 min.", "r²SCAN+rVV10 relaxation in a fixed cell (24 atoms, 12 k-points, cell with vacuum, 4 steps): 1.8 min on 4 vCPUs (Intel Xeon 6975P-C).", "r²SCAN+rVV10 relaxation in a fixed cell, 9 runs (cell with vacuum): from 18 s (24 atoms, 16 k-points, 4 steps) to 6.7 min (96 atoms, 12 k-points, 6 steps) on 16 vCPUs, summing to 22 min.", "r²SCAN+rVV10 relaxation in a fixed cell (32 atoms, 8 k-points, cell with vacuum, 6 steps): 5 s on one H100 GPU.", "r²SCAN+rVV10 single point with band energies, 5 runs (cell with vacuum): from 32 s (32 atoms, 25 k-points, bands at 20 k-points) to 10 min (96 atoms, 25 k-points, bands at 14 k-points) on 16 vCPUs (AMD EPYC), summing to 21 min.", "r²SCAN+rVV10 single point with band energies (8 atoms, 5×5×5 k-mesh, bands at 1 k-point): 7 s on 4 vCPUs (AMD EPYC).", "HSE06 single point with band energies, 2 runs (8 atoms, 5×5×5 k-mesh): 21 s (bands at 1 k-point) and 75 s (bands at 3 k-points) on 16 vCPUs.", "HSE06 single point, 3 runs (cell with vacuum): from 4.9 min (24 atoms, 9 k-points) to 18 min (32 atoms, 6 k-points) on 16 vCPUs (AMD EPYC), summing to 32 min.", "HSE06 single point, 2 runs (64 atoms, 4 k-points, cell with vacuum): 2.1 to 2.7 h each on 32 vCPUs (Intel Xeon).", "Together these used 188 vCPU-hours and 5 s of an H100.", "These runs were for 6 cuts of its faces together."]}}